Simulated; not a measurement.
{"material": "ZrBi on SiGe(110)", "family": "metallic compounds on silicon and germanium", "design": {"semiconductor": "SiGe", "face": "(110)", "contact": "ZrBi"}, "name": "ZrBi on SiGe(110)", "semiconductor": "SiGe", "semiconductor_face": "(110)", "contact": "ZrBi", "contact_structure": "relaxed from COD 8100032", "contact_space_group": "Cmcm", "spin": "none, so any magnetic order is left out", "terminating_element": null, "segregated_element": null, "method": "Periodic cells of alternating semiconductor and contact, each with two interfaces and its own orientation of the contact, which takes the strain. The learned potential PET-MAD chose each cell's endings and arrangement. Our DFT code then relaxed all but the semiconductor's middle in r²SCAN (PAW, 480 eV). A barrier joins r²SCAN's Fermi level to the bulk's HSE06 band edges through the electrostatic potential in that middle, with spin–orbit coupling in the valence edge. It and the interface energy are means of the cell's two interfaces. The interface energy is against the bulk semiconductor and the strained contact, whose strain energy is the learned potential's, at the chemical potentials given, which are in the middle of any range that is left free, and against the pure element for any added atoms. That with no reservoir has each cell at the potentials that favour it least, of those that the two crystals allow. A relaxation has settled once its forces are under 0.12 eV/Å and the next step promises under 0.03 eV, or once they are under 0.35 eV/Å and two steps have gained under 0.03 eV.", "check_against_measurements": {"summary": "This method failed its comparison with measurements on such contacts. Against published barriers of 12 compound contacts on Si and Ge, half of them sputtered nitrides and most with one reading, it was 0.30 eV off (root mean square). The difference between two contacts was 0.36 eV off, which is worse than the 0.26 eV of predicting none, and had the right sign in only 7 of 18 pairs that differ by 0.2 eV or more. Three of the nitrides, including the worst miss, had an amorphous layer at the interface, which the calculation lacks, but it fails without them too. SiGe and interface energies are unchecked. So these values are this method's, and aren't known to be a real contact's.", "properties": {}}, "notes": ["every interface is clean and at 0 K; the search lets the outer 3 to 4 Å of each crystal mix, which for a reactive metal can take up most or all of the contact, as that may be only 11 Å thick", "the search is short and can miss the lowest arrangement, and the barriers have no image lowering or band bending", "the k-mesh is shifted to leave out the zone's centre, so states at a band's very edge aren't sampled; a negative barrier means that the Fermi level lies in the band, and its size is rough", "VASP supplied the band edges' small steps from the k-mesh to the true extrema, and the spin–orbit shift", "SiGe is an ordered crystal, which stands for the alloy with equal parts"], "caution": "Some of these results are doubtful; see the notes after them.", "electron_barrier_eV": 0.37, "hole_barrier_eV": 0.67, "hse06_band_gap_eV": 1.03, "interface_energy_J_per_m2": 0.17, "interface_energy_with_no_reservoir_J_per_m2": 0.63, "values_are": "means over the cells", "cells_without_a_result": 0, "barrier_standard_error_eV": 0.17, "barrier_standard_error_is": "from these cells' scatter", "chemical_potentials_against_the_elements_eV": {"Si": 0.01, "Ge": 0.01, "Zr": -0.48, "Bi": -0.48}, "cells": [{"contact_face": "(001)", "contact_strains_percent": [2.3, 0.9], "area_angstrom2": 87.0, "formula": "Bi16Ge50Si52Zr26", "electron_barrier_eV": 0.2, "hole_barrier_eV": 0.84, "interface_energy_J_per_m2": 0.11, "rough_electron_barriers_at_the_semiconductors_upper_and_lower_faces_from_the_field_in_its_middle_eV": [0.25, 0.14], "k_mesh": [4, 2, 1], "largest_force_eV_per_angstrom": 0.118, "relaxation_settled": true, "thickest_mixed_layer_angstrom": 1.9, "contact_atoms": 42, "contact_atoms_over_3.6_angstrom_from_the_semiconductors": 16, "structure_from_the_learned_potential": {"lattice_angstrom": [[7.841, 0.0, 0.0], [0.0, 11.089, 0.0], [1.931, 1.617, 35.877]], "species": ["Bi", "Bi", "Bi", "Bi", "Zr", "Zr", "Zr", "Zr", "Zr", "Zr", "Si", "Zr", "Si", "Ge", "Zr", "Si", "Ge", "Si", "Zr", "Ge", "Si", "Ge", "Si", "Ge", "Si", "Si", "Ge", "Si", "Ge", "Si", "Si", "Ge", "Ge", "Ge", "Si", "Si", "Si", "Si", "Si", "Ge", "Ge", "Ge", "Ge", "Si", "Si", "Si", "Si", "Ge", "Ge", "Ge", "Ge", "Si", "Si", "Si", "Si", "Ge", "Ge", "Ge", "Ge", "Si", "Si", "Si", "Si", "Ge", "Ge", "Ge", "Ge", "Si", "Si", "Si", "Si", "Ge", "Ge", "Ge", "Ge", "Si", "Si", "Si", "Si", "Ge", "Ge", "Ge", "Ge", "Si", "Si", "Si", "Si", "Ge", "Ge", "Ge", "Ge", "Si", "Si", "Ge", "Ge", "Si", "Si", "Ge", "Ge", "Ge", "Ge", "Si", "Si", "Ge", "Ge", "Si", "Si", "Ge", "Ge", "Zr", "Ge", "Ge", "Zr", "Zr", "Si", "Si", "Zr", "Zr", "Si", "Si", "Zr", "Zr", "Zr", "Zr", "Bi", "Bi", "Bi", "Bi", "Zr", "Zr", "Zr", "Zr", "Bi", "Bi", "Bi", "Bi", "Bi", "Bi", "Bi", "Bi", "Zr", "Zr", "Zr", "Zr"], "cartesian_positions_angstrom": [[1.961, 7.145, -14.537], [0.066, 1.684, -14.335], [5.932, 7.246, -14.242], [3.931, 1.641, -14.199], [0.121, 9.602, -14.192], [3.811, 9.596, -14.172], [2.047, 4.12, -13.952], [5.899, 4.097, -13.961], [6.043, 0.416, -12.315], [1.883, 0.425, -12.242], [0.074, 4.03, -12.198], [3.787, 6.887, -12.093], [2.0, 8.934, -12.109], [3.932, 4.101, -11.955], [0.223, 6.767, -11.973], [7.578, 9.459, -11.534], [4.41, 9.496, -11.489], [5.961, 3.148, -11.25], [1.86, 4.195, -10.275], [5.97, 7.243, -10.183], [7.045, 4.938, -10.094], [1.982, 6.908, -9.806], [0.03, 11.081, -9.857], [1.978, 1.45, -9.755], [4.119, 5.616, -9.77], [3.906, 11.09, -9.781], [5.879, 1.353, -9.614], [5.912, 8.275, -7.975], [7.802, 4.178, -7.867], [1.989, 8.314, -7.895], [1.958, 2.783, -7.785], [3.965, 4.165, -7.817], [7.858, 9.678, -7.883], [3.957, 9.67, -7.849], [5.898, 2.743, -7.718], [-0.001, -0.039, -5.908], [0.006, 5.568, -5.904], [3.923, -0.035, -5.892], [3.916, 5.577, -5.874], [5.888, 6.954, -5.933], [5.88, 1.333, -5.816], [1.961, 6.959, -5.904], [1.959, 1.355, -5.851], [1.96, 2.772, -3.921], [1.96, 8.317, -3.921], [5.881, 2.772, -3.921], [5.881, 8.317, -3.921], [0.0, 9.703, -3.921], [0.0, 4.158, -3.921], [3.921, 9.703, -3.921], [3.921, 4.158, -3.921], [3.921, 5.545, -1.96], [3.921, 0.0, -1.96], [0.0, 5.545, -1.96], [0.0, 0.0, -1.96], [1.96, 1.386, -1.96], [1.96, 6.931, -1.96], [5.881, 1.386, -1.96], [5.881, 6.931, -1.96], [5.881, 8.317, 0.0], [5.881, 2.772, 0.0], [1.96, 8.317, 0.0], [1.96, 2.772, 0.0], [3.921, 4.158, 0.0], [3.921, 9.703, 0.0], [0.0, 4.158, 0.0], [0.0, 9.703, 0.0], [0.0, 0.0, 1.96], [0.0, 5.545, 1.96], [3.921, 0.0, 1.96], [3.921, 5.545, 1.96], [5.881, 6.931, 1.96], [5.881, 1.386, 1.96], [1.96, 6.931, 1.96], [1.96, 1.386, 1.96], [1.96, 2.772, 3.921], [1.96, 8.317, 3.921], [5.881, 2.772, 3.921], [5.881, 8.317, 3.921], [0.0, 9.703, 3.921], [0.0, 4.158, 3.921], [3.921, 9.703, 3.921], [3.921, 4.158, 3.921], [3.916, 5.554, 5.897], [3.917, -0.023, 5.884], [-0.005, 5.548, 5.924], [-0.003, -0.039, 5.888], [1.951, 1.356, 5.846], [1.959, 6.937, 5.903], [5.886, 1.356, 5.845], [5.876, 6.937, 5.903], [5.882, 2.825, 7.729], [1.947, 2.826, 7.73], [-0.002, 9.675, 7.866], [3.917, 9.707, 7.87], [1.967, 8.281, 7.908], [5.866, 8.282, 7.908], [3.916, 4.184, 7.878], [-0.006, 4.198, 7.94], [1.958, 1.52, 9.684], [5.878, 1.517, 9.682], [-0.0, 0.032, 9.808], [3.916, 0.098, 9.838], [1.963, 6.85, 9.86], [5.866, 6.85, 9.859], [3.914, 5.21, 10.074], [-0.006, 5.305, 10.12], [3.917, 8.954, 10.891], [-0.005, 8.935, 10.933], [3.914, 2.801, 11.623], [6.634, 2.811, 11.691], [1.2, 2.813, 11.699], [1.993, 10.874, 11.983], [5.837, 10.879, 11.981], [1.97, 8.085, 12.128], [5.863, 8.084, 12.126], [5.876, 5.447, 12.168], [1.962, 5.451, 12.172], [-0.002, 1.053, 13.367], [3.919, 0.901, 13.564], [-0.006, 7.918, 14.016], [3.917, 7.965, 14.054], [1.978, 2.444, 14.421], [5.859, 2.446, 14.415], [-0.001, 4.863, 14.451], [3.92, 4.851, 14.419], [1.912, 10.133, 14.912], [5.925, 10.135, 14.912], [3.918, 0.537, 16.566], [-0.003, 0.604, 16.601], [5.857, 5.969, 16.508], [1.98, 5.966, 16.514], [3.92, 8.296, 17.21], [-0.007, 8.262, 17.161], [5.87, 2.888, 17.335], [1.968, 2.892, 17.347], [3.928, 5.346, 18.902], [-0.009, 5.275, 18.88], [5.894, 10.835, 18.802], [1.944, 10.852, 18.785], [3.944, 2.105, 19.578], [-0.019, 2.117, 19.626], [5.956, 7.652, 19.515], [1.878, 7.646, 19.481]]}, "structure_relaxed_in_r2scan": {"lattice_angstrom": [[7.841, 0.0, 0.0], [0.0, 11.089, 0.0], [1.94, 1.505, 35.843]], "species": ["Bi", "Bi", "Bi", "Bi", "Zr", "Zr", "Zr", "Zr", "Zr", "Zr", "Si", "Zr", "Si", "Ge", "Zr", "Si", "Ge", "Si", "Zr", "Ge", "Si", "Ge", "Si", "Ge", "Si", "Si", "Ge", "Si", "Ge", "Si", "Si", "Ge", "Ge", "Ge", "Si", "Si", "Si", "Si", "Si", "Ge", "Ge", "Ge", "Ge", "Si", "Si", "Si", "Si", "Ge", "Ge", "Ge", "Ge", "Si", "Si", "Si", "Si", "Ge", "Ge", "Ge", "Ge", "Si", "Si", "Si", "Si", "Ge", "Ge", "Ge", "Ge", "Si", "Si", "Si", "Si", "Ge", "Ge", "Ge", "Ge", "Si", "Si", "Si", "Si", "Ge", "Ge", "Ge", "Ge", "Si", "Si", "Si", "Si", "Ge", "Ge", "Ge", "Ge", "Si", "Si", "Ge", "Ge", "Si", "Si", "Ge", "Ge", "Ge", "Ge", "Si", "Si", "Ge", "Ge", "Si", "Si", "Ge", "Ge", "Zr", "Ge", "Ge", "Zr", "Zr", "Si", "Si", "Zr", "Zr", "Si", "Si", "Zr", "Zr", "Zr", "Zr", "Bi", "Bi", "Bi", "Bi", "Zr", "Zr", "Zr", "Zr", "Bi", "Bi", "Bi", "Bi", "Bi", "Bi", "Bi", "Bi", "Zr", "Zr", "Zr", "Zr"], "cartesian_positions_angstrom": [[1.967, 7.151, -14.494], [0.043, 1.674, -14.288], [5.904, 7.262, -14.226], [3.938, 1.626, -14.15], [0.114, 9.58, -14.196], [3.82, 9.596, -14.17], [2.052, 4.122, -13.962], [5.887, 4.122, -13.984], [6.051, 0.405, -12.245], [1.842, 0.405, -12.237], [0.07, 4.028, -12.204], [3.781, 6.886, -12.064], [1.987, 8.922, -12.144], [3.919, 4.11, -11.981], [0.196, 6.769, -12.0], [7.548, 9.421, -11.548], [4.424, 9.483, -11.493], [5.949, 3.168, -11.246], [1.867, 4.177, -10.314], [5.939, 7.231, -10.164], [7.036, 4.962, -10.094], [1.941, 6.868, -9.796], [0.041, 11.088, -9.879], [1.987, 1.453, -9.728], [4.105, 5.565, -9.764], [3.904, 11.091, -9.771], [5.885, 1.365, -9.601], [5.912, 8.286, -7.956], [7.828, 4.184, -7.888], [1.987, 8.31, -7.911], [1.959, 2.739, -7.762], [3.95, 4.155, -7.818], [7.858, 9.695, -7.903], [3.957, 9.68, -7.846], [5.908, 2.75, -7.716], [-0.001, -0.037, -5.908], [0.01, 5.565, -5.908], [3.929, -0.029, -5.887], [3.912, 5.573, -5.878], [5.888, 6.948, -5.933], [5.884, 1.339, -5.817], [1.959, 6.966, -5.912], [1.96, 1.349, -5.827], [1.96, 2.772, -3.921], [1.96, 8.317, -3.921], [5.881, 2.772, -3.921], [5.881, 8.317, -3.921], [0.0, 9.703, -3.921], [0.0, 4.158, -3.921], [3.921, 9.703, -3.921], [3.921, 4.158, -3.921], [3.921, 5.545, -1.96], [3.921, 0.0, -1.96], [0.0, 5.545, -1.96], [0.0, 0.0, -1.96], [1.96, 1.386, -1.96], [1.96, 6.931, -1.96], [5.881, 1.386, -1.96], [5.881, 6.931, -1.96], [5.881, 8.317, 0.0], [5.881, 2.772, 0.0], [1.96, 8.317, 0.0], [1.96, 2.772, 0.0], [3.921, 4.158, 0.0], [3.921, 9.703, 0.0], [0.0, 4.158, 0.0], [0.0, 9.703, 0.0], [0.0, 0.0, 1.96], [0.0, 5.545, 1.96], [3.921, 0.0, 1.96], [3.921, 5.545, 1.96], [5.881, 6.931, 1.96], [5.881, 1.386, 1.96], [1.96, 6.931, 1.96], [1.96, 1.386, 1.96], [1.96, 2.772, 3.921], [1.96, 8.317, 3.921], [5.881, 2.772, 3.921], [5.881, 8.317, 3.921], [0.0, 9.703, 3.921], [0.0, 4.158, 3.921], [3.921, 9.703, 3.921], [3.921, 4.158, 3.921], [3.921, 5.559, 5.89], [3.92, 0.0, 5.873], [-0.0, 5.553, 5.919], [-0.0, -0.021, 5.878], [1.951, 1.371, 5.855], [1.961, 6.938, 5.892], [5.89, 1.372, 5.856], [5.88, 6.939, 5.892], [5.895, 2.847, 7.733], [1.949, 2.848, 7.73], [0.0, 9.684, 7.853], [3.921, 9.731, 7.855], [1.978, 8.298, 7.878], [5.863, 8.298, 7.879], [3.922, 4.199, 7.888], [0.001, 4.227, 7.949], [1.979, 1.582, 9.712], [5.87, 1.577, 9.713], [0.004, 0.036, 9.787], [3.922, 0.104, 9.819], [1.988, 6.879, 9.846], [5.855, 6.876, 9.846], [3.921, 5.228, 10.097], [0.002, 5.437, 10.076], [3.917, 8.978, 10.891], [-0.002, 8.975, 10.913], [3.92, 2.877, 11.742], [6.638, 2.846, 11.768], [1.202, 2.843, 11.768], [2.024, 10.986, 11.93], [5.819, 10.983, 11.93], [1.966, 8.108, 12.081], [5.867, 8.109, 12.078], [5.903, 5.49, 12.245], [1.94, 5.487, 12.239], [0.001, 1.029, 13.345], [3.921, 0.861, 13.56], [-0.004, 7.882, 14.0], [3.919, 7.91, 14.005], [1.975, 2.386, 14.462], [5.867, 2.383, 14.46], [0.004, 4.818, 14.483], [3.919, 4.802, 14.441], [1.937, 10.145, 14.852], [5.901, 10.142, 14.85], [3.925, 0.472, 16.608], [-0.006, 0.494, 16.609], [5.869, 5.914, 16.49], [1.973, 5.912, 16.504], [3.92, 8.261, 17.198], [-0.007, 8.246, 17.157], [5.88, 2.816, 17.379], [1.964, 2.804, 17.382], [3.927, 5.283, 18.877], [0.001, 5.25, 18.855], [5.895, 10.778, 18.796], [1.946, 10.777, 18.776], [3.936, 2.019, 19.615], [-0.009, 2.027, 19.643], [5.934, 7.585, 19.506], [1.898, 7.592, 19.491]]}}, {"contact_face": "(001)", "contact_strains_percent": [5.7, -2.4], "area_angstrom2": 87.0, "formula": "Bi16Ge50Si51Zr26", "electron_barrier_eV": 0.54, "hole_barrier_eV": 0.5, "interface_energy_J_per_m2": 0.23, "rough_electron_barriers_at_the_semiconductors_upper_and_lower_faces_from_the_field_in_its_middle_eV": [0.47, 0.61], "k_mesh": [4, 2, 1], "largest_force_eV_per_angstrom": 0.067, "relaxation_settled": true, "thickest_mixed_layer_angstrom": 1.8, "contact_atoms": 42, "contact_atoms_over_3.6_angstrom_from_the_semiconductors": 16, "structure_from_the_learned_potential": {"lattice_angstrom": [[-7.841, 0.0, 0.0], [-3.921, -11.089, 0.0], [-3.673, -3.508, 36.216]], "species": ["Bi", "Bi", "Bi", "Bi", "Zr", "Zr", "Zr", "Zr", "Ge", "Si", "Zr", "Zr", "Ge", "Zr", "Ge", "Zr", "Si", "Si", "Si", "Zr", "Si", "Ge", "Ge", "Si", "Ge", "Si", "Si", "Ge", "Ge", "Si", "Si", "Ge", "Si", "Si", "Ge", "Ge", "Si", "Si", "Si", "Si", "Ge", "Ge", "Ge", "Ge", "Si", "Si", "Si", "Si", "Ge", "Ge", "Ge", "Ge", "Si", "Si", "Si", "Si", "Ge", "Ge", "Ge", "Ge", "Si", "Si", "Si", "Si", "Ge", "Ge", "Ge", "Ge", "Si", "Si", "Si", "Si", "Ge", "Ge", "Ge", "Ge", "Si", "Si", "Si", "Si", "Ge", "Ge", "Ge", "Ge", "Si", "Si", "Si", "Si", "Ge", "Ge", "Ge", "Ge", "Si", "Ge", "Ge", "Ge", "Si", "Ge", "Si", "Si", "Ge", "Si", "Ge", "Si", "Si", "Ge", "Si", "Ge", "Ge", "Si", "Ge", "Zr", "Si", "Ge", "Zr", "Zr", "Si", "Zr", "Zr", "Zr", "Zr", "Zr", "Zr", "Bi", "Bi", "Bi", "Bi", "Zr", "Zr", "Zr", "Zr", "Bi", "Bi", "Bi", "Bi", "Bi", "Bi", "Bi", "Bi", "Zr", "Zr", "Zr", "Zr"], "cartesian_positions_angstrom": [[-2.891, -5.753, -15.163], [-7.894, -3.078, -14.897], [-6.014, -8.56, -14.784], [-9.171, -11.09, -14.635], [-2.302, -0.588, -14.346], [-7.894, -6.277, -14.415], [-4.482, -3.025, -14.202], [-10.926, -8.683, -14.26], [-5.421, -5.432, -13.599], [-1.996, -2.744, -12.749], [-7.438, -1.038, -12.724], [-7.925, -9.454, -12.34], [-5.01, -9.948, -12.467], [-2.892, -5.42, -12.24], [-3.675, -1.179, -11.806], [-7.673, -4.189, -11.984], [-8.289, -6.827, -11.75], [-10.286, -8.097, -11.707], [-5.588, -2.629, -11.622], [-5.499, -7.372, -11.759], [-0.081, -0.082, -10.107], [-9.943, -9.674, -9.856], [-5.84, -9.533, -9.844], [-7.816, -10.921, -9.82], [-1.87, -4.246, -9.857], [-3.925, -5.766, -9.798], [-7.68, -5.655, -9.702], [-5.699, -4.159, -9.701], [-7.894, -1.349, -8.0], [-9.775, -8.357, -7.841], [-1.988, -2.775, -7.952], [-3.939, -1.347, -7.897], [-5.838, -8.345, -7.773], [-5.925, -2.702, -7.832], [-3.879, -6.976, -7.758], [-7.795, -6.994, -7.742], [-7.849, -5.508, -5.865], [-3.914, -5.52, -5.866], [-3.911, -0.013, -5.888], [-0.002, -0.048, -5.937], [-9.801, -9.733, -5.878], [-5.863, -9.741, -5.847], [-5.878, -4.127, -5.889], [-1.97, -4.115, -5.92], [-5.881, -2.772, -3.921], [-1.96, -2.772, -3.921], [-5.881, -8.317, -3.921], [-9.802, -8.317, -3.921], [-7.841, -6.931, -3.921], [-3.921, -6.931, -3.921], [-3.921, -1.386, -3.921], [-7.841, -1.386, -3.921], [-3.921, 0.0, -1.96], [0.0, 0.0, -1.96], [-3.921, -5.545, -1.96], [-7.841, -5.545, -1.96], [-5.881, -4.158, -1.96], [-1.96, -4.158, -1.96], [-5.881, -9.703, -1.96], [-9.802, -9.703, -1.96], [-5.881, -8.317, 0.0], [-9.802, -8.317, 0.0], [-1.96, -2.772, 0.0], [-5.881, -2.772, 0.0], [-3.921, -1.386, 0.0], [-7.841, -1.386, 0.0], [-3.921, -6.931, 0.0], [-7.841, -6.931, 0.0], [-3.921, -5.545, 1.96], [-7.841, -5.545, 1.96], [0.0, 0.0, 1.96], [-3.921, 0.0, 1.96], [-5.881, -9.703, 1.96], [-9.802, -9.703, 1.96], [-1.96, -4.158, 1.96], [-5.881, -4.158, 1.96], [-1.96, -2.772, 3.921], [-5.881, -2.772, 3.921], [-9.802, -8.317, 3.921], [-5.881, -8.317, 3.921], [-3.921, -6.931, 3.921], [-7.841, -6.931, 3.921], [-7.841, -1.386, 3.921], [-3.921, -1.386, 3.921], [0.024, 0.032, 5.875], [-3.943, 0.012, 5.891], [-7.83, -5.571, 5.896], [-3.94, -5.584, 5.899], [-1.967, -4.21, 5.828], [-5.889, -4.164, 5.913], [-9.786, -9.654, 5.917], [-5.884, -9.712, 5.876], [-1.992, -2.665, 7.645], [-3.878, -6.981, 7.866], [-3.998, -1.393, 7.843], [-7.848, -1.351, 7.826], [-5.877, -8.344, 7.854], [-7.811, -6.919, 7.898], [-5.946, -2.797, 7.912], [-9.745, -8.356, 7.968], [-1.911, -3.974, 9.558], [-3.966, -5.414, 9.681], [-5.988, -9.839, 9.732], [-7.78, -5.416, 9.821], [-7.817, -0.021, 9.834], [-9.759, -9.724, 9.98], [-3.995, -0.306, 10.017], [-5.775, -3.887, 10.066], [-8.23, -7.536, 11.161], [-1.725, -2.649, 11.649], [-4.362, -6.649, 11.715], [-2.031, -5.351, 11.793], [-6.017, -8.329, 11.693], [-7.301, -1.379, 11.786], [-4.501, -2.27, 12.163], [-1.818, 0.029, 12.272], [-8.574, -10.626, 12.366], [-6.791, -5.486, 12.464], [-10.288, -8.553, 12.558], [-7.438, -8.742, 14.012], [-6.48, -0.308, 14.222], [-1.583, -3.173, 14.27], [-4.268, -5.719, 14.315], [-6.346, -3.389, 14.477], [-9.162, -6.252, 14.559], [-4.495, -9.048, 14.606], [-3.481, -0.754, 14.716], [-10.031, -8.495, 16.511], [-1.247, -0.207, 16.581], [-4.174, -3.034, 16.557], [-7.006, -5.666, 16.488], [-4.054, -6.082, 17.211], [-7.083, -8.812, 17.093], [-6.125, -0.564, 17.206], [-9.027, -3.344, 17.228], [-3.147, -1.099, 18.878], [-6.067, -3.803, 18.87], [-8.95, -6.572, 18.895], [-4.074, -9.393, 18.776], [-8.972, -9.733, 19.45], [-8.024, -1.396, 19.542], [-3.099, -4.213, 19.508], [-5.992, -6.887, 19.358]]}, "structure_relaxed_in_r2scan": {"lattice_angstrom": [[-7.841, 0.0, 0.0], [-3.921, -11.089, 0.0], [-3.71, -3.453, 36.167]], "species": ["Bi", "Bi", "Bi", "Bi", "Zr", "Zr", "Zr", "Zr", "Ge", "Si", "Zr", "Zr", "Ge", "Zr", "Ge", "Zr", "Si", "Si", "Si", "Zr", "Si", "Ge", "Ge", "Si", "Ge", "Si", "Si", "Ge", "Ge", "Si", "Si", "Ge", "Si", "Si", "Ge", "Ge", "Si", "Si", "Si", "Si", "Ge", "Ge", "Ge", "Ge", "Si", "Si", "Si", "Si", "Ge", "Ge", "Ge", "Ge", "Si", "Si", "Si", "Si", "Ge", "Ge", "Ge", "Ge", "Si", "Si", "Si", "Si", "Ge", "Ge", "Ge", "Ge", "Si", "Si", "Si", "Si", "Ge", "Ge", "Ge", "Ge", "Si", "Si", "Si", "Si", "Ge", "Ge", "Ge", "Ge", "Si", "Si", "Si", "Si", "Ge", "Ge", "Ge", "Ge", "Si", "Ge", "Ge", "Ge", "Si", "Ge", "Si", "Si", "Ge", "Si", "Ge", "Si", "Si", "Ge", "Si", "Ge", "Ge", "Si", "Ge", "Zr", "Si", "Ge", "Zr", "Zr", "Si", "Zr", "Zr", "Zr", "Zr", "Zr", "Zr", "Bi", "Bi", "Bi", "Bi", "Zr", "Zr", "Zr", "Zr", "Bi", "Bi", "Bi", "Bi", "Bi", "Bi", "Bi", "Bi", "Zr", "Zr", "Zr", "Zr"], "cartesian_positions_angstrom": [[-2.95, -5.709, -15.128], [-7.853, -3.066, -14.929], [-6.006, -8.473, -14.803], [-9.189, -11.078, -14.669], [-2.288, -0.546, -14.425], [-7.945, -6.23, -14.4], [-4.509, -2.919, -14.219], [-10.942, -8.654, -14.24], [-5.432, -5.358, -13.586], [-1.991, -2.726, -12.867], [-7.453, -1.024, -12.797], [-7.982, -9.389, -12.479], [-5.087, -9.933, -12.514], [-2.927, -5.313, -12.211], [-3.656, -1.145, -11.854], [-7.711, -4.149, -11.997], [-8.323, -6.815, -11.747], [-10.328, -8.067, -11.673], [-5.618, -2.545, -11.612], [-5.542, -7.382, -11.801], [-0.084, -0.077, -10.114], [-9.952, -9.671, -9.864], [-5.823, -9.497, -9.852], [-7.796, -10.927, -9.838], [-1.906, -4.261, -9.814], [-3.953, -5.782, -9.78], [-7.724, -5.649, -9.687], [-5.713, -4.133, -9.745], [-7.882, -1.339, -8.007], [-9.783, -8.349, -7.841], [-1.981, -2.764, -7.935], [-3.933, -1.334, -7.908], [-5.843, -8.366, -7.75], [-5.912, -2.703, -7.844], [-3.9, -6.981, -7.742], [-7.788, -7.002, -7.734], [-7.847, -5.51, -5.867], [-3.913, -5.514, -5.863], [-3.917, -0.015, -5.886], [-0.001, -0.045, -5.934], [-9.804, -9.729, -5.881], [-5.87, -9.751, -5.83], [-5.878, -4.126, -5.894], [-1.967, -4.114, -5.919], [-5.881, -2.772, -3.921], [-1.96, -2.772, -3.921], [-5.881, -8.317, -3.921], [-9.802, -8.317, -3.921], [-7.841, -6.931, -3.921], [-3.921, -6.931, -3.921], [-3.921, -1.386, -3.921], [-7.841, -1.386, -3.921], [-3.921, 0.0, -1.96], [0.0, 0.0, -1.96], [-3.921, -5.545, -1.96], [-7.841, -5.545, -1.96], [-5.881, -4.158, -1.96], [-1.96, -4.158, -1.96], [-5.881, -9.703, -1.96], [-9.802, -9.703, -1.96], [-5.881, -8.317, 0.0], [-9.802, -8.317, 0.0], [-1.96, -2.772, 0.0], [-5.881, -2.772, 0.0], [-3.921, -1.386, 0.0], [-7.841, -1.386, 0.0], [-3.921, -6.931, 0.0], [-7.841, -6.931, 0.0], [-3.921, -5.545, 1.96], [-7.841, -5.545, 1.96], [0.0, 0.0, 1.96], [-3.921, 0.0, 1.96], [-5.881, -9.703, 1.96], [-9.802, -9.703, 1.96], [-1.96, -4.158, 1.96], [-5.881, -4.158, 1.96], [-1.96, -2.772, 3.921], [-5.881, -2.772, 3.921], [-9.802, -8.317, 3.921], [-5.881, -8.317, 3.921], [-3.921, -6.931, 3.921], [-7.841, -6.931, 3.921], [-7.841, -1.386, 3.921], [-3.921, -1.386, 3.921], [0.022, 0.031, 5.88], [-3.93, 0.014, 5.871], [-7.823, -5.566, 5.892], [-3.931, -5.584, 5.895], [-1.961, -4.202, 5.838], [-5.882, -4.16, 5.911], [-9.781, -9.668, 5.909], [-5.88, -9.711, 5.872], [-1.99, -2.651, 7.644], [-3.862, -7.017, 7.848], [-3.984, -1.353, 7.84], [-7.856, -1.316, 7.864], [-5.873, -8.359, 7.851], [-7.799, -6.914, 7.904], [-5.94, -2.757, 7.873], [-9.725, -8.375, 7.952], [-1.927, -4.029, 9.515], [-3.982, -5.432, 9.613], [-6.0, -9.846, 9.762], [-7.766, -5.392, 9.808], [-7.798, -0.032, 9.919], [-9.75, -9.718, 10.004], [-4.049, -0.363, 10.066], [-5.705, -3.827, 10.016], [-8.247, -7.424, 11.249], [-1.844, -2.614, 11.557], [-4.406, -6.62, 11.695], [-2.1, -5.28, 11.838], [-6.078, -8.274, 11.681], [-7.397, -1.548, 11.833], [-4.53, -2.249, 12.229], [-1.838, 0.045, 12.28], [-8.606, -10.625, 12.419], [-6.775, -5.232, 12.403], [-10.289, -8.465, 12.561], [-7.458, -8.662, 14.01], [-6.538, -0.309, 14.237], [-1.492, -3.007, 14.216], [-4.291, -5.639, 14.288], [-6.32, -3.335, 14.55], [-9.176, -6.163, 14.534], [-4.52, -9.009, 14.544], [-3.513, -0.668, 14.72], [-10.068, -8.398, 16.437], [-1.243, -0.137, 16.489], [-4.162, -2.938, 16.533], [-7.031, -5.625, 16.443], [-4.1, -6.016, 17.178], [-7.128, -8.754, 17.086], [-6.15, -0.468, 17.222], [-9.049, -3.242, 17.198], [-3.158, -0.999, 18.805], [-6.111, -3.726, 18.766], [-8.978, -6.454, 18.809], [-4.119, -9.304, 18.723], [-9.012, -9.611, 19.404], [-8.075, -1.3, 19.553], [-3.165, -4.133, 19.47], [-6.036, -6.794, 19.354]]}}], "notes_on_the_results": {"notes": ["in all of its cells the two crystals have mixed, so the interface isn't abrupt: the barrier there is that of the mixed layer found, and not of the contact's own crystal and face, and the interface energy includes the heat of that reaction, as far as this thin cell and short search let it go", "the search could add or remove atoms at the chemical potentials given, as if from a reservoir, and the interface energy includes what that gained; had the two crystals been their only source, with pure elements left over, the same cells would give 0.63 J/m², or less if those elements reacted in turn"]}, "run_times": ["structure search with the learned potential PET-MAD, 2 runs (143 to 144 atoms): 748 to 775 s each on 16 vCPUs (AMD EPYC).", "r²SCAN relaxation in our DFT code, 2 runs (143 to 144 atoms): 145 to 262 s each on 16 vCPUs (Intel Xeon).", "r²SCAN single point in our DFT code (144 atoms): 566 s on 16 vCPUs (Intel Xeon).", "r²SCAN single point in our DFT code (143 atoms): 99 s on 16 vCPUs (Intel Xeon)."]}